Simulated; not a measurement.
{"formula": "P5N5Br10", "space_group": "P-1", "property": "orbital make-up of the electronic states", "method": {"name": "r²SCAN+rVV10, with Löwdin's projections of the states", "program": "our DFT code", "known_error": "In our tests on 61 crystals, our DFT code and VASP agreed within 0.05 eV on a centre and 1 point on a share nine times in ten, but another choice of orbitals often changes a share by 10 to 60% of itself, and typically moves a centre by 0.1 eV, or by 0.3 for an early metal's d and 0.7 for a metal's p."}, "notes": ["Our DFT code projects the states on free atoms' orbitals, made orthogonal by Löwdin's method, and our own script averages over energy, so counts and shares are approximate.", "A shell's centre is the mean energy of the middle 80% of its filled states, over all its element's atoms, and its marks are the means around their 10% and 90% points. Its count includes its share of the bonds, so a formally empty shell has one too.", "What a shell has below the lowest energy that is counted, as in the 2s bands of N, O and F, is left out, so its count can be short.", "Energies are from the valence-band top, and states are counted down to −12 eV. A shell may have gaps between its marks, so its centre is a mean and needn't be a level. Weight in a distant band can pull a mark far out, and the centre too.", "The shares of the highest filled and the lowest empty state are means over any states that are degenerate with them. Those within 0.3 eV can differ, since a flatter band nearby can outweigh that state.", "These states are calculated without spin–orbit coupling, which would split Br 4p.", "The remaining notes are on the crystal's structure and ground state.", "In a crystal of molecules, the gap in r²SCAN+rVV10 was typically 35 to 45% narrower than by G₀W₀ in our tests."], "caution": "Some of these results are doubtful; see the notes after them.", "values": {"filled_shells": {"P 3p": {"electrons_per_atom": 1.7, "centre_eV": -5.55, "lower_mark_eV": -8.4, "upper_mark_eV": -3.2}, "N 2p": {"electrons_per_atom": 4.4, "centre_eV": -3.04, "lower_mark_eV": -9.1, "upper_mark_eV": -0.3}, "Br 4p": {"electrons_per_atom": 5.2, "centre_eV": -1.71, "lower_mark_eV": -5.0, "upper_mark_eV": -0.4}}, "shares_within_0.3_eV_of_the_valence_band_top_percent": {"Br 4p": 56, "N 2p": 41, "P 3p": 1, "the rest": 2}, "shares_within_0.3_eV_of_the_conduction_band_bottom_percent": {"Br 4p": 43, "P 3p": 16, "N 2p": 4, "the rest": 38}, "shares_of_the_highest_filled_state_percent": {"Br 4p": 58, "N 2p": 39, "P 3p": 1, "the rest": 2}, "shares_of_the_lowest_empty_state_percent": {"Br 4p": 42, "P 3p": 9, "N 2p": 4, "the rest": 45}}, "structure": {"cell": {"a": 9.321, "b": 10.341, "c": 11.844, "alpha": 101.3, "beta": 112.89, "gamma": 93.16}, "sites": [["P", "2i", 0.1139, 0.3143, 0.406], ["P", "2i", 0.1459, 0.4785, 0.2457], ["P", "2i", 0.1914, 0.0411, 0.3362], ["P", "2i", 0.3075, 0.0069, 0.1405], ["P", "2i", 0.3327, 0.2945, 0.1684], ["N", "2i", 0.1487, 0.4494, 0.372], ["N", "2i", 0.1622, 0.1892, 0.3379], ["N", "2i", 0.1879, 0.3706, 0.154], ["N", "2i", 0.2853, 0.1429, 0.1002], ["N", "2i", 0.2983, 0.9896, 0.2667], ["Br", "2i", 0.0349, 0.0922, 0.7455], ["Br", "2i", 0.0867, 0.4809, 0.8712], ["Br", "2i", 0.1355, 0.723, 0.6312], ["Br", "2i", 0.1386, 0.8555, 0.9822], ["Br", "2i", 0.2331, 0.3534, 0.6112], ["Br", "2i", 0.297, 0.6696, 0.2993], ["Br", "2i", 0.3053, 0.009, 0.5252], ["Br", "2i", 0.4696, 0.3836, 0.0796], ["Br", "2i", 0.462, 0.0473, 0.8449], ["Br", "2i", 0.4939, 0.6678, 0.6334]], "relaxed_in": "r²SCAN+rVV10", "starting_structure": "a measured one from the Crystallography Open Database"}, "ground_state": {"method": "r²SCAN+rVV10", "program": "our DFT code", "energy_above_hull_meV_per_atom": 0, "magnetic_order": "none"}, "notes_on_the_results": {"notes": ["The rest of the states lies in shells that aren't named, such as most elements' outer s, or in no orbital, as between the atoms. At the lowest empty state it is so large that the named shells are a poor description."]}, "run_times": {"this_property": ["Our DFT code, r²SCAN+rVV10 single point with density of states (40 atoms, 3×3×3 k-mesh, 252-point k-mesh for the density of states): 5.5 min on 16 vCPUs (Intel Xeon)."]}}